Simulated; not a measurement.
{"formula": "Ba2Ni2Ge", "space_group": "R-3m", "property": "orbital make-up of the electronic states", "method": {"name": "r²SCAN+rVV10, with Löwdin's projections of the states", "program": "our DFT code", "known_error": "In our tests on 61 crystals, our DFT code and VASP agreed within 0.05 eV on a centre and 1 point on a share nine times in ten, but another choice of orbitals often changes a share by 10 to 60% of itself, and typically moves a centre by 0.1 eV, or by 0.3 for an early metal's d and 0.7 for a metal's p."}, "notes": ["Our DFT code projects the states on free atoms' orbitals, made orthogonal by Löwdin's method, and our own script averages over energy, so counts and shares are approximate.", "The remaining notes are on the crystal's structure and ground state.", "r²SCAN+rVV10 can give a metal moments that are too large, or that the real one lacks, and can choose the wrong order."], "caution": "Some of these results are doubtful; see the notes after them.", "values": {"filled_shells": null, "shares_at_the_fermi_level_percent": null}, "structure": {"cell": {"a": 4.138, "c": 27.609}, "sites": [["Ba", "6c", 0, 0, 0.4277], ["Ni", "6c", 0, 0, 0.3185], ["Ge", "3a", 0, 0, 0]], "relaxed_in": "r²SCAN+rVV10", "starting_structure": "a calculated one from the Alexandria database"}, "ground_state": {"method": "r²SCAN+rVV10", "program": "our DFT code", "energy_above_hull_meV_per_atom": 95, "magnetic_order": "ferromagnetic", "kind_of_order_is_decided_in_this_method": false}, "notes_on_the_results": {"notes": ["A run for this analysis departs from the ground state's: a moment differs by 1.00 μB. So one of the two isn't converged, or they are in different states. For that reason its figures, which follow, don't count as the crystal's values. Filled states per atom, of the shells that this analysis covers, with their centre, and in brackets their mean energies around the 10% and the 90% mark: Ba 5p, 6.0 electrons at −14.17 eV (−14.50 to −13.90); Ni 3d, 9.0 electrons at −1.86 eV (−3.25 to −0.88); Ge 4s, 1.6 electrons at −9.28 eV (−10.03 to −5.63); Ge 4p, 3.6 electrons at −3.32 eV (−5.44 to −0.67). Energies are from the Fermi level, and states are counted down to −12 eV, or −17 for Ba 5p, Ge 4s and Ge 4p. A shell may have gaps between its marks, and a little weight in a distant band can pull either one far out.", "A run for this analysis departs from the ground state's: a moment differs by 1.00 μB. So one of the two isn't converged, or they are in different states. For that reason its figures, which follow, don't count as the crystal's values. States at the Fermi level, per eV and per atom of each element: Ba 5d 0.629, Ni 3d 0.429, Ge 4s 0.028 and Ge 4p 0.269. So the states there are 43% Ba 5d, 29% Ni 3d, 1% Ge 4s, 9% Ge 4p and 17% in other orbitals. The d shell of Ba is wide enough to take in part of its neighbours' states, so its share can be too high. All the states, of both spins, per eV and atom: 0.582 at the Fermi level. Below it they average 0.953 over 0.3 eV and 1.207 over 1.5 eV, and above it 0.773 and 0.772. Averaged over about 0.1 eV, the curve that gives those means has 0.995 at its own Fermi level, so the figures at the Fermi level depend much on how the states are smeared and sampled. Within 1.5 eV of the Fermi level, and averaged over about 0.1 eV, that density is highest (2.69) at −1.15 eV, and stays above half of that from −1.73 to −0.98 eV, which reaches beyond those 1.5 eV. It is lowest (0.42) at +1.40 eV.", "The remaining notes are on the crystal's structure and ground state.", "The magnetic order is undecided, since a rougher run with opposed spins, which are slight within the atomic spheres, ended near or below parallel spins and wasn't followed up."]}, "run_times": {"this_property": ["Our DFT code, r²SCAN+rVV10 single point with density of states, 8 runs (5 atoms, 19×19×19 k-mesh for the density of states, spin-polarised): from 80 s (10×10×10 k-mesh) to 2.8 min (15×15×15 k-mesh) on 16 vCPUs (AMD EPYC), summing to 17 min.", "Of these, the runs added for the analysis of the shells (methods run: r²SCAN+rVV10) used 2.3 vCPU-hours.", "Of these, the runs added for the analysis of the Fermi level (methods run: r²SCAN+rVV10) used 2.2 vCPU-hours.", "A calculation may also rest on runs that weren't added for it."]}}